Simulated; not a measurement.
{"formula": "Ca2Cu2Sn3", "space_group": "C2/m", "property": "optical response and colour of a metal", "method": {"name": "r²SCAN", "program": "dft", "known_error": "In our tests on 21 metals, its reflectance near 633 nm missed the measured one by 4 percentage points in the median, but by 19 to 28 in copper, TiN and AuAl₂, and in an earlier test by 38 in VN."}, "notes": ["The spectrum is that of independent particles, without local fields or spin–orbit coupling. The free electrons' damping isn't calculated, but taken as 0.1 eV. The transitions between bands are smeared by 0.1 eV, and their lifetimes, which would smooth peaks and dips, are left out.", "A reflectance is a flat surface's at normal incidence, and the colour is that of its mirror reflection in daylight. They and ε are means over polarisations. The film is free-standing and has that mean ε, and the sunlight is AM1.5G. The sphere is far smaller than the wavelength, and a value for a range is a mean over photon energy.", "r²SCAN puts the filled d bands of Cu too high, so any transitions from them begin too low, in a true metal by some tenths of an eV.", "The lowest plasmon is taken as the first energy at which ε₁ rises through zero with an ε₂ under 2, or under 5 if that zero is sharp. The strongest peak of energy loss can lie far higher. Over 8 eV ε₁ often grazes zero, so the plasmon can be many eV wide, and another zero could have counted. Its energy hasn't been tested against measurement."], "structure": {"cell": {"a": 10.875, "b": 4.239, "c": 7.583, "beta": 113.97}, "sites": [["Ca", "4i", 0.3517, 0, 0.2061], ["Cu", "4i", 0.3558, 0, 0.7587], ["Sn", "2a", 0, 0, 0], ["Sn", "4i", 0.1237, 0, 0.4528]], "relaxed_in": "r²SCAN", "starting_structure": "a calculated one from the Alexandria database"}, "values": {"unscreened_plasma_energy_of_free_electrons_eV": 4.83, "least_unscreened_plasma_energy_over_polarisations_eV": 4.13, "polarisation_of_plasmon_and_onset": "in the direction in which the crystal conducts best", "lowest_plasmon_eV": 12.66, "interband_onset_eV": null, "reflectance_percent": {"450 nm": 56, "550 nm": 57, "633 nm": 61, "650 nm": 61}, "permittivity_at_633_nm": {"ε1": -7.9, "ε2": 17}, "interband_ε2": {"0.5 eV": 77, "0.75 eV": 41, "1 eV": 34, "1.25 eV": 25, "1.5 eV": 25, "2 eV": 16, "3 eV": 11, "5 eV": 6.1}, "plasmonic_quality_−ε1/ε2_at_633_nm": 0.46, "colour_CIELAB": {"L*": 80, "a*": 2, "b*": 1, "C*": 3}, "sunlight_absorbed_by_an_opaque_piece_percent": 37, "daylight_through_a_10_nm_film_percent": 28, "width_of_hyperbolic_range_eV": 0.0, "absorption_of_a_small_sphere_in_water_um2_per_um3": {"400 to 700 nm": 17, "700 to 1350 nm": 5.4}, "mean_interband_ε2_from_800_to_2500_nm": 36}, "ground_state": {"method": "r²SCAN", "program": "dft", "energy_above_hull_meV_per_atom": 125, "magnetic_order": "none"}, "notes_on_the_results": {"notes": ["The free electrons' plasma energy is 4.83 eV (5.3 at 48° from a, 5.0 along b and 4.1 at 24° from c). The plasmon is given for light polarised in the direction in which the crystal conducts best. With the transitions between bands, the lowest plasmon lies at 12.66 eV, where that polarisation's ε₁ rises through zero and ε₂, with the free electrons' part, is 0.36.", "For light polarised in the direction in which the crystal conducts best, the ε₂ of the transitions between bands is already over 1 at 0.3 eV, the lowest energy that is looked at, so no onset is given. A clear window, in which it stays under 1 just above the plasmon, is looked for only where the plasmon lies under 5 eV.", "At 633 nm, by axis, ε is −18 + 19i at 42° from c, −3.2 + 14i along b and −2.7 + 19i at 18° from a. Depending on the polarisation, the reflectance runs from 53 to 74%, a contrast of 21 points.", "The absorption of a small sphere of it in water has no strong, clear peak between 0.5 and 5 eV, but rises to 87 μm² per μm³ by 5 eV. The sphere's plasmon needs ε₁ near −3.5 and a small ε₂.", "From 1.29 eV to 1.79 eV, ε₁ is negative for one polarisation and positive for another, and that is the widest of several such stretches. But to count as hyperbolic it has to be larger in size than ε₂ in both, and no such range is 0.05 eV wide. Within that stretch it comes nearest at 1.46 eV, where ε is −25 + 37i at 50° from c and 4.4 + 20i at 26° from a.", "The remaining notes are on the crystal's structure and ground state.", "Another structure of this formula, one from Alexandria in space group Cmcm, lies 83 meV per atom below the crystal."]}, "run_times": {"this_property": ["r²SCAN single point with independent-particle optics (7 atoms, 400 k-points, 200-point k-mesh for the optics, 108 bands, k·p interpolation between the k-points): 3.1 min on 4 vCPUs (Intel Xeon)."]}}